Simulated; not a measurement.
{"formula": "Cu2GeTeSe2", "space_group": "Imm2", "property": "plasma frequency and Fermi velocity", "method": {"name": "r²SCAN", "program": "The DFT code and BoltzTraP2 26.3.1", "known_error": "In our tests on 28 metals, its plasma frequencies missed the measured ones by 13% in the median and were mostly too high, most of all in the magnets Fe and FeSn, at 1.7 and 2.6 times the measured."}, "notes": ["BoltzTraP2 interpolated the bands from 5117 irreducible k-points. The sums over the Fermi surface are at 300 K, without spin–orbit coupling. The plasma frequency is Drude's, unscreened. All electrons are taken to have one mean free path λ, which isn't calculated. Correlations that make electrons heavier are left out.", "The remaining notes are on the crystal's structure and ground state.", "r²SCAN puts Cu's and Ag's filled d levels too high, so such a compound's gap is typically 0.6 to 1.1 eV too narrow, and can close."], "caution": "Some of these results are doubtful; see the notes after them.", "structure": {"cell": {"a": 4.068, "b": 11.94, "c": 5.729}, "sites": [["Cu", "4d", 0, 0.3241, 0], ["Ge", "2a", 0, 0, 0.0609], ["Te", "2b", 0, 0.5, 0.2599], ["Se", "4d", 0, 0.1717, 0.2751]], "relaxed_in": "r²SCAN", "starting_structure": "a calculated one from the Open Quantum Materials Database"}, "values": {"plasma_frequency_eV": 0.45, "rms_fermi_velocity_1e5_m_per_s": 2.8, "resistivity_times_mean_free_path_1e-16_ohm_m2": 710, "lowest_plasma_frequency_eV": 0.32, "highest_plasma_frequency_eV": 0.6, "resistivity_times_mean_free_path_along_best_axis_1e-16_ohm_m2": 438, "resistivity_times_mean_free_path_along_worst_axis_1e-16_ohm_m2": null}, "ground_state": {"method": "r²SCAN", "program": "dft", "energy_above_hull_meV_per_atom": 11, "magnetic_order": "none"}, "notes_on_the_results": {"notes": ["The plasma frequency is 0.60 eV along a, 0.40 along c and 0.32 along b, with a root mean square of 0.45. On their own k-mesh, these sums have 0.023 states per eV and atom at the Fermi level.", "The resistivity times λ is 438 × 10⁻¹⁶ Ω m² along a, 807 along c and 1400 along b, with a harmonic mean of 710. A product of over 999 isn't given as a value, since it is only rough, and the k-mesh's noise can make it far too low.", "In this method it has few carriers, whose number rests on a slight overlap of the bands, so these figures are only rough."]}, "run_times": {"this_property": ["r²SCAN single point with band energies (6 atoms, 320 k-points, bands at 98 k-points): 27 s on 4 vCPUs (AMD EPYC).", "r²SCAN single point with band energies, 10 runs (6 atoms, 320 k-points): from 14 s (bands at 320 k-points) to 65 s (bands at 1,705 k-points) on 16 vCPUs (AMD EPYC), summing to 4.7 min.", "BoltzTraP2, band interpolation and Boltzmann transport, 4 runs (6 atoms, 4 bands): from 2 s (98 irreducible k-points) to 13 s (1,734 irreducible k-points) on 4 vCPUs (AMD EPYC), summing to 21 s.", "BoltzTraP2, band interpolation and Boltzmann transport (6 atoms, 4 bands, 5,117 irreducible k-points): 82 s on 32 vCPUs (AMD EPYC).", "Together these used 2.0 vCPU-hours."]}}